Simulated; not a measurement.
{"formula": "Sb2O3", "space_group": "Fd-3m", "property": "electric field gradients and quadrupole couplings", "method": {"name": "r²SCAN+rVV10", "program": "dft", "known_error": "In our tests on 74 crystals, 83 quadrupole couplings of various elements lay typically 10% from the measured ones, and within 25% four times in five, though small ones can be far off."}, "notes": ["The gradients are for atoms at rest. Vzz is the tensor's principal value of largest size. A coupling is the size of eQVzz/h, for the isotope's tabulated quadrupole moment Q (Stone, IAEA, INDC(NDS)-0833, 2021).", "Spin–orbit coupling is left out, which can move the gradients at and beside Sb. In our tests it moved some heavy elements' by next to nothing, and Bi's in Bi₂Se₃ by over half.", "The remaining notes are on the crystal's structure and ground state.", "In a crystal of molecules, the gap in r²SCAN+rVV10 was typically 35 to 45% narrower than by G₀W₀ in our tests."], "values": {"sites": {"Sb": {"Vzz_1e21_V_per_m2": -38.8, "asymmetry": 0.0, "Vzz_axis": "along ⟨111⟩", "isotope": "121Sb", "quadrupole_coupling_size_MHz": 509, "highest_NQR_line_MHz": 153}, "O": {"Vzz_1e21_V_per_m2": 9.92, "asymmetry": 0.73, "isotope": "17O", "quadrupole_coupling_size_MHz": 6.14, "highest_NQR_line_MHz": 1.7}}}, "structure": {"origin_choice": 2, "cell": {"a": 11.096}, "sites": [["Sb", "32e", 0.2409, 0.2409, 0.2409], ["O", "48f", 0.3123, 0.125, 0.125]], "relaxed_in": "r²SCAN+rVV10", "starting_structure": "a measured one from the Crystallography Open Database"}, "ground_state": {"method": "r²SCAN+rVV10", "program": "dft", "energy_above_hull_meV_per_atom": 0, "magnetic_order": "none"}, "notes_on_the_results": {"notes": ["Among the atoms of Sb, Vzz lies along 4 different directions.", "By Löwdin's projections, Sb's p orbital along the axis of Vzz holds 0.91 electrons, and the two across it 0.51 each on average. These counts move charge from anions to cations, so they compare only between sites with like neighbours, and to about 0.03 electron. In our tests such counts followed large changes of a gradient, but not always those of about 10%."]}, "run_times": {"this_property": ["r²SCAN+rVV10 single point with electric field gradients (20 atoms, 5×5×5 k-mesh): 18 s on 4 vCPUs (Intel Xeon).", "r²SCAN+rVV10 single point (20 atoms, 5×5×5 k-mesh): 25 s on 4 vCPUs (Intel Xeon).", "Together these used 2.9 vCPU-minutes."]}}